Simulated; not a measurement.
{"formula": "La3PdPt2Pb3", "space_group": "P-62m", "property": "optical response and colour of a metal", "method": {"name": "r²SCAN", "program": "dft", "known_error": "In our tests on 21 metals, its reflectance near 633 nm missed the measured one by 4 percentage points in the median, but by 19 to 28 in copper, TiN and AuAl₂, and in an earlier test by 38 in VN."}, "notes": ["The spectrum is that of independent particles, without local fields or spin–orbit coupling. The free electrons' damping isn't calculated, but taken as 0.1 eV. The transitions between bands are smeared by 0.1 eV, and their lifetimes, which would smooth peaks and dips, are left out.", "A reflectance is a flat surface's at normal incidence, and the colour is that of its mirror reflection in daylight. They and ε are means over polarisations. The film is free-standing and has that mean ε, and the sunlight is AM1.5G. The sphere is far smaller than the wavelength, and a value for a range is a mean over photon energy. The dip is the lowest clear local minimum from 390 to 750 nm, and its place is only rough.", "r²SCAN misplaces the f levels of La, so the transitions from or to them are unreliable.", "The lowest plasmon is taken as the first energy at which ε₁ rises through zero with an ε₂ under 2, or under 5 if that zero is sharp. The strongest peak of energy loss can lie far higher. Over 8 eV ε₁ often grazes zero, so the plasmon can be many eV wide, and another zero could have counted. Its energy hasn't been tested against measurement."], "values": {"unscreened_plasma_energy_of_free_electrons_eV": 2.65, "least_unscreened_plasma_energy_over_polarisations_eV": 2.26, "polarisation_of_plasmon_and_onset": "along c", "lowest_plasmon_eV": 12.61, "interband_onset_eV": null, "reflectance_percent": {"450 nm": 44, "550 nm": 50, "633 nm": 56, "650 nm": 56}, "permittivity_at_633_nm": {"ε1": -1.6, "ε2": 21}, "dip_in_reflectance": {"wavelength_nm": 430, "reflectance_percent": 43}, "interband_ε2": {"0.5 eV": 49, "0.75 eV": 30, "1 eV": 36, "1.25 eV": 35, "1.5 eV": 36, "2 eV": 20, "3 eV": 14, "5 eV": 9.4}, "plasmonic_quality_−ε1/ε2_at_633_nm": 0.08, "colour_CIELAB": {"L*": 77, "a*": 2, "b*": 6, "C*": 7}, "sunlight_absorbed_by_an_opaque_piece_percent": 44, "daylight_through_a_10_nm_film_percent": 26, "width_of_hyperbolic_range_eV": 0.0, "absorption_of_a_small_sphere_in_water_um2_per_um3": {"400 to 700 nm": 15, "700 to 1350 nm": 4.0}, "mean_interband_ε2_from_800_to_2500_nm": 36}, "structure": {"cell": {"a": 7.879, "c": 4.189}, "sites": [["La", "3f", 0.4137, 0, 0], ["Pd", "1a", 0, 0, 0], ["Pt", "2d", "1/3", "2/3", 0.5], ["Pb", "3g", 0.7488, 0, 0.5]], "relaxed_in": "r²SCAN", "starting_structure": "a calculated one from the Open Quantum Materials Database"}, "ground_state": {"method": "r²SCAN", "program": "dft", "energy_above_hull_meV_per_atom": 0, "magnetic_order": "none"}, "notes_on_the_results": {"notes": ["The free electrons' plasma energy is 2.65 eV (2.3 across c and 3.3 along c). The plasmon is given for light polarised along c, where the crystal conducts best. That polarisation's ε₁ first rises through zero at 0.43 eV, but with an ε₂ of 55 that is too damped to count as a plasmon. The lowest zero that is sharp, or has little loss, is the plasmon at 12.61 eV.", "Up to 8 eV, the mean ε₂ of the transitions between bands has local peaks of 50 at 0.5 eV, 40 at 1.4 eV and 16 at 3.4 eV. For light polarised along c, the ε₂ of the transitions between bands is already over 1 at 0.3 eV, the lowest energy that is looked at, so no onset is given. A clear window, in which it stays under 1 just above the plasmon, is looked for only where the plasmon lies under 5 eV.", "The absorption of a small sphere of it in water has no strong, clear peak between 0.5 and 5 eV, but rises to 56 μm² per μm³ by 5 eV. The sphere's plasmon needs ε₁ near −3.5 and a small ε₂.", "From 2.37 eV to 2.78 eV, ε₁ is negative for one polarisation and positive for another, and that is the widest of several such stretches. But to count as hyperbolic it has to be larger in size than ε₂ in both, and no such range is 0.05 eV wide. Within that stretch it comes nearest at 2.60 eV, where ε is −2.1 + 16i across c and 2.4 + 12i along c."]}, "run_times": {"this_property": ["r²SCAN single point with independent-particle optics (9 atoms, 396 k-points, 182 bands, k·p interpolation between the k-points): 2.8 min on 4 vCPUs (Intel Xeon)."]}}